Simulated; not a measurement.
{"formula": "MgTiN2", "space_group": "Pnma", "property": "Raman spectrum", "method": {"name": "harmonic modes at Γ, from force constants, Born charges and Raman tensors by perturbation theory in r²SCAN, with Placzek's formula for a powder's areas at 532 nm and 300 K, off resonance", "program": "The DFT code, with our own scripts for the modes, their symmetries and their areas", "known_error": "In our tests on 40 insulators, half of 110 measured Raman lines were met within 1.4%, and nine in ten within 7%; the line of largest area was the one that is measured strongest in 8 of 10 crystals (whose spectra we took from memory), and no efficiency was set against a measured one."}, "notes": ["Strongest means of largest area. Widths aren't calculated, and a narrow line may stand taller.", "Only a few kinds of bond are examined in naming a mode's motion, so it may also stretch others."], "caution": "Some of these results are doubtful; see the notes after them.", "values": {"lines_allowed_by_symmetry": 24, "strongest_line_cm-1": 657, "strongest_line_percent_of_area": 43, "strongest_line_efficiency_1e-9_per_cm_per_sr": 2900, "total_efficiency_1e-9_per_cm_per_sr": 6700, "lines": [{"frequency_cm-1": 178, "symmetry": "B1g", "area_percent_of_strongest": "<1", "kinetic_energy_and_motion": "Ti 91%; stretches Ti–N"}, {"frequency_cm-1": 190, "symmetry": "Ag", "area_percent_of_strongest": 5, "kinetic_energy_and_motion": "Mg 34%, Ti 33%, N 33%"}, {"frequency_cm-1": 193, "symmetry": "B3g", "area_percent_of_strongest": 48, "kinetic_energy_and_motion": "Ti 94%; stretches Ti–N"}, {"frequency_cm-1": 269, "symmetry": "Ag", "area_percent_of_strongest": 12, "kinetic_energy_and_motion": "Ti 55%, Mg 29%, N 16%"}, {"frequency_cm-1": 303, "symmetry": "B2g", "area_percent_of_strongest": "<1", "kinetic_energy_and_motion": "Ti 49%, Mg 37%"}, {"frequency_cm-1": 315, "symmetry": "B2g", "area_percent_of_strongest": "<1", "kinetic_energy_and_motion": "Mg 45%, Ti 33%, N 21%"}, {"frequency_cm-1": 337, "symmetry": "B1g", "area_percent_of_strongest": "<1", "kinetic_energy_and_motion": "Mg 58%, N 42%"}, {"frequency_cm-1": 338, "symmetry": "B2g", "area_percent_of_strongest": "<1", "kinetic_energy_and_motion": "Mg 93%"}, {"frequency_cm-1": 342, "symmetry": "Ag", "area_percent_of_strongest": 2, "kinetic_energy_and_motion": "Mg 85%"}, {"frequency_cm-1": 369, "symmetry": "B3g", "area_percent_of_strongest": "<1", "kinetic_energy_and_motion": "Mg 87%"}, {"frequency_cm-1": 393, "symmetry": "Ag", "area_percent_of_strongest": 3, "kinetic_energy_and_motion": "Ti 64%, N 18%, Mg 17%"}, {"frequency_cm-1": 412, "symmetry": "B2g", "area_percent_of_strongest": "<1", "kinetic_energy_and_motion": "Ti 83%"}, {"frequency_cm-1": 436, "symmetry": "Ag", "area_percent_of_strongest": 7, "kinetic_energy_and_motion": "N 57%, Mg 32%"}, {"frequency_cm-1": 489, "symmetry": "B1g", "area_percent_of_strongest": "<1", "kinetic_energy_and_motion": "N 57%, Mg 36%"}, {"frequency_cm-1": 496, "symmetry": "B2g", "area_percent_of_strongest": 23, "kinetic_energy_and_motion": "N 87%"}, {"frequency_cm-1": 530, "symmetry": "B3g", "area_percent_of_strongest": 7, "kinetic_energy_and_motion": "N 94%; stretches Ti–N"}, {"frequency_cm-1": 563, "symmetry": "B3g", "area_percent_of_strongest": "<1", "kinetic_energy_and_motion": "N 87%"}, {"frequency_cm-1": 564, "symmetry": "Ag", "area_percent_of_strongest": 3, "kinetic_energy_and_motion": "N 87%; stretches Ti–N"}, {"frequency_cm-1": 573, "symmetry": "Ag", "area_percent_of_strongest": 20, "kinetic_energy_and_motion": "N 88%; stretches Ti–N"}, {"frequency_cm-1": 615, "symmetry": "B1g", "area_percent_of_strongest": "<1", "kinetic_energy_and_motion": "N 96%"}, {"frequency_cm-1": 615, "symmetry": "B2g", "area_percent_of_strongest": "<1", "kinetic_energy_and_motion": "N 80%, Ti 19%; stretches Ti–N"}, {"frequency_cm-1": 645, "symmetry": "B2g", "area_percent_of_strongest": 2, "kinetic_energy_and_motion": "N 94%; stretches Ti–N"}, {"frequency_cm-1": 657, "symmetry": "Ag", "area_percent_of_strongest": 100, "kinetic_energy_and_motion": "N 98%; stretches Ti–N"}, {"frequency_cm-1": 756, "symmetry": "B2g", "area_percent_of_strongest": "<1", "kinetic_energy_and_motion": "N 89%; stretches Ti–N"}], "optical_modes_by_where_symmetry_allows_them": {"Raman": "8Ag + 4B1g + 8B2g + 4B3g", "infrared": "7B1u + 3B2u + 7B3u", "neither Raman nor infrared": "4Au"}, "mean_electronic_permittivity": 7.53}, "structure": {"cell": {"a": 6.073, "b": 4.258, "c": 7.077}, "sites": [["Mg", "4c", 0.0839, 0.25, 0.1198], ["Ti", "4c", 0.0772, 0.25, 0.6282], ["N", "4c", 0.4031, 0.25, 0.64], ["N", "4c", 0.4294, 0.25, 0.1117]], "relaxed_in": "r²SCAN", "starting_structure": "a calculated one from the Materials Project"}, "ground_state": {"method": "r²SCAN", "program": "dft", "energy_above_hull_meV_per_atom": 36, "magnetic_order": "none"}, "notes_on_the_results": {"notes": ["In the vibration at 657 cm⁻¹, with the largest move of an atom taken as 0.1 Å, the first-order changes of length include −0.01 to +0.11 Å for Ti–N (1.92 to 2.13 Å long, and changing most at 1.92) and −0.06 to 0.00 Å for Mg–N (2.10 to 2.14 Å long, and changing most at 2.10).", "For the three strongest lines, the sites with at least 15% of the kinetic energy are: N2 (95%) in the Ag line at 657 cm⁻¹; Ti (94%) in the B3g line at 193 cm⁻¹; N2 (80%) in the B2g line at 496 cm⁻¹. An element's sites are numbered in the structure's order.", "With a least direct gap of only 0.93 eV in r²SCAN, the Raman strengths are rough, and in our test a gap of 1.2 eV gave ZnO the wrong strongest line. They grow fast as a gap narrows, so any error in the gap shows in them, and a laser of 2.33 eV that is near the real gap, or above it, gives other strengths, by resonance.", "A separate calculation of its harmonic spectrum, by frozen waves, found no imaginary mode at its own wavevectors.", "The remaining notes are on the crystal's structure and ground state.", "The crystal lies 36 meV per atom above another structure of this formula, one from the Materials Project in space group R-3m.", "At its size, the gap in r²SCAN is typically 20 to 40% too narrow, by our tests, and can be under half the real one."]}, "run_times": {"this_property": ["r²SCAN DFPT Γ-point phonons, permittivity and Born charges with their ground state (16 atoms, 120 k-points, 616-point k-mesh for the density and further k-points of its own for the field's response): 1.9 min on 16 vCPUs (AMD EPYC).", "r²SCAN DFPT Γ-point phonons with their ground state (16 atoms, 480 k-points): 80 s on 16 vCPUs (AMD EPYC).", "r²SCAN DFPT Raman tensors and χ⁽²⁾ with their ground state (16 atoms, 96 k-points, 936-point k-mesh for the density and further k-points of its own for the field's response): 4.1 min on 16 vCPUs (AMD EPYC).", "Together these used 1.9 vCPU-hours."]}}